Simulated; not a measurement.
{"formula": "BaSr2CuF8", "space_group": "P-1", "property": "refractive index and optical absorption", "method": {"name": "r²SCAN by independent particles, moved to HSE06's gap, without excitons, local fields, phonons or spin–orbit coupling", "program": "dft", "known_error": "We have no test on magnets, and in our tests on 54 other crystals with direct gaps over 1.2 eV, it missed the refractive index measured below the gap by 3% on average."}, "notes": ["The onsets share the error of HSE06's gap. In our tests on 44 magnetic insulators of 3d metals, HSE06 missed the measured gap, mostly an edge of absorption, by 0.7 eV on average, and was usually too wide.", "The remaining notes are on the crystal's structure and ground state.", "r²SCAN can choose the wrong magnetic order, or give one to a crystal that really has none."], "caution": "Some of these results are doubtful; see the notes after them.", "values": {"refractive_index_at_long_wavelengths": 1.45, "electronic_permittivity": 2.11, "refractive_index_at_589_nm": 1.46, "refractive_index_at_589_nm_by_polarisation": {"at 40° from b": 1.44, "at 37° from c": 1.46, "at 49° from a": 1.47}, "birefringence_at_long_wavelengths": 0.034, "birefringence_at_589_nm": 0.036, "abbe_number": 100, "onset_of_direct_absorption_at_1_per_μm_eV": 5.75, "onset_above_band_gap_eV": 0.32, "onset_of_direct_absorption_at_10_per_μm_eV": 8.14, "direct_absorption_at_589_nm_per_μm": 0, "efficiency_of_an_ideal_solar_cell_0.5_μm_thick_by_direct_absorption_percent": 0.0}, "structure": {"cell": {"a": 4.219, "b": 5.779, "c": 8.136, "alpha": 83.44, "beta": 87.73, "gamma": 84.07}, "sites": [["Ba", "1a", 0, 0, 0], ["Sr", "2i", 0.4874, 0.4723, 0.2633], ["Cu", "1b", 0, 0, 0.5], ["F", "2i", 0.0391, 0.3299, 0.7565], ["F", "2i", 0.054, 0.1757, 0.2927], ["F", "2i", 0.3709, 0.7796, 0.473], ["F", "2i", 0.4818, 0.2669, 0.0145]], "relaxed_in": "r²SCAN", "starting_structure": "a calculated one from the Alexandria database"}, "ground_state": {"method": "r²SCAN", "program": "dft", "energy_above_hull_meV_per_atom": 76, "magnetic_order": "ferromagnetic", "kind_of_order_is_decided_in_this_method": false}, "notes_on_the_results": {"notes": ["Every transition is moved up by 3.26 eV, which makes the least direct gap 5.69 eV, as in HSE06. The band gap in HSE06 is 5.43 eV, and without a phonon or the flip of a spin nothing is absorbed between the two.", "The transition across r²SCAN's least direct gap, at Γ, is forbidden or nearly so: its Kane energy 2|p|²/m is under 0.01 eV. No transition at that point up to 3.0 eV higher has a mean Kane energy of 1 eV.", "Some polarisation reaches 1 per μm at 5.71 eV, and each has done so by 9.69 eV. But they don't all reach it at once until 10.14 eV.", "Up to 13 eV, the mean ε₂, smoothed, has peaks of 0.38 at 8.2 eV and 1.0 at 9.2 eV.", "The shift exceeds the gap that it corrects, so the strength of the absorption near the edge is uncertain. Where that absorption is strong, the index is uncertain too, even at long wavelengths. In a magnet one shift for all transitions is crude, and those within an ion's own shell, which colour many such crystals, are missing.", "The remaining notes are on the crystal's structure and ground state.", "The magnetic order is undecided, since the lowest states are too close to rank with confidence.", "Without a U, the gap in r²SCAN of a compound with moments on an open d shell can be several times too narrow."]}, "run_times": {"this_property": ["HSE06 single point with band energies (12 atoms, 36 k-points, bands at 5 k-points, spin-polarised): 35 s on 16 vCPUs (AMD EPYC).", "r²SCAN single point with independent-particle optics, 2 runs (12 atoms, 216 k-points, spin-polarised): 54 s (1 k-point for the optics, 34 empty bands) and 6.8 min (56 empty bands) on 16 vCPUs (AMD EPYC).", "Together these used 2.2 vCPU-hours."]}}